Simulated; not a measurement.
{"formula": "KNaBeF4", "space_group": "P2_1/m", "property": "band gap", "method": {"name": "HSE06, without phonons or spin–orbit coupling, but for the values that name the coupling", "program": "dft"}, "notes": ["Coordinates of k are in the reciprocal axes of the conventional cell."], "structure": {"cell": {"a": 4.829, "b": 5.434, "c": 7.073, "beta": 105.82}, "sites": [["K", "2e", 0.206, 0.25, 0.1025], ["Na", "2e", 0.8206, 0.25, 0.5078], ["Be", "2e", 0.3833, 0.25, 0.7062], ["F", "2e", 0.3332, 0.25, 0.4789], ["F", "2e", 0.7056, 0.25, 0.8097], ["F", "4f", 0.2309, 0.0178, 0.7545]], "relaxed_in": "r²SCAN", "starting_structure": "a calculated one from the Alexandria database"}, "values": {"band_gap_eV": 9.39, "gap_type": "indirect", "valence_top_at": "zone-boundary point k = (0.5, 0, 0)", "conduction_bottom_at": "Γ", "least_direct_gap_eV": 9.51, "least_direct_gap_at": "Γ", "band_gap_with_spin_orbit_eV": 9.39}, "ground_state": {"method": "r²SCAN", "program": "dft", "energy_above_hull_meV_per_atom": 20, "band_gap_eV": 8.06, "magnetic_order": "none"}, "notes_on_the_results": {"notes": ["Spin–orbit coupling doesn't change the gap in r²SCAN on this structure, and so is taken not to change HSE06's."], "on_the_method": {"known_error": "In our tests on 19 halides to which it gave over 6 eV, HSE06 was 2 eV narrower than the measured gap on average."}}, "run_times": {"this_property": ["HSE06 single point with band energies (14 atoms, 30 k-points, bands at 8 k-points): 12 s on 16 vCPUs (Intel Xeon).", "r²SCAN+SOC single point with band energies (14 atoms, 60 k-points, with a search for the band edges over many further k-points): 12 s on 16 vCPUs (Intel Xeon).", "Together these used 6.4 vCPU-minutes.", "Of these, the runs added for a study of the band edges with spin–orbit coupling (methods run: r²SCAN+SOC) used 3.2 vCPU-minutes.", "A calculation may also rest on runs that weren't added for it."]}}